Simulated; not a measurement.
{"formula": "Hf3Zr3MnBi2", "space_group": "P-62m", "property": "electric field gradients and quadrupole couplings", "method": {"name": "r²SCAN", "program": "dft", "known_error": "In our tests on 74 crystals, none a known magnet or with a U, 83 quadrupole couplings lay typically 10% from the measured ones, but small ones can be far off, and in four salts with nearly degenerate d orbitals Fe's Mössbauer splittings were mostly 1.6 to 3 times too large."}, "notes": ["The gradients are for atoms at rest. Vzz is the tensor's principal value of largest size. A coupling is the size of eQVzz/h, for the isotope's tabulated quadrupole moment Q (Stone, IAEA, INDC(NDS)-0833, 2021, and for Bi arXiv:2503.19488). The gradients are calculated with harder PAW data than usual, which can change the gradients at elements other than Bi by about a tenth.", "Spin–orbit coupling is left out, which can move the gradients at and beside Hf and Bi. In our tests it moved some heavy elements' by next to nothing, and Bi's in Bi₂Se₃ by over half.", "The gradients are those of the magnetic state, whose order, uneven filling of the orbitals or slight distortion can give a site a gradient or an asymmetry that the structure's symmetry forbids. Where it makes a site's atoms differ, the largest is given. An NQR line leaves out the hyperfine field of that order, which would split it.", "The remaining notes are on the crystal's structure and ground state.", "r²SCAN can give a metal moments that are too large, or that the real one lacks, and can choose the wrong order."], "caution": "Some of these results are doubtful; see the notes after them.", "values": {"sites": {"Hf": {"Vzz_1e21_V_per_m2": -16.5, "asymmetry": 0.86, "isotope": "177Hf", "quadrupole_coupling_size_MHz": 1341, "highest_NQR_line_MHz": 265}, "Zr": {"Vzz_1e21_V_per_m2": -3.05, "asymmetry": 0.4, "isotope": "91Zr", "quadrupole_coupling_size_MHz": 13.0, "highest_NQR_line_MHz": 3.78}, "Mn": {"Vzz_1e21_V_per_m2": 2.77, "asymmetry": 0.05, "isotope": "55Mn", "quadrupole_coupling_size_MHz": 22.1, "highest_NQR_line_MHz": 6.64}, "Bi": {"Vzz_1e21_V_per_m2": 3.33, "asymmetry": 0.16, "Vzz_axis": "along c", "isotope": "209Bi", "quadrupole_coupling_size_MHz": 34.0, "highest_NQR_line_MHz": 5.66}}}, "structure": {"cell": {"a": 7.853, "c": 3.741}, "sites": [["Hf", "3f", 0.3869, 0, 0], ["Zr", "3g", 0.7592, 0, 0.5], ["Mn", "1a", 0, 0, 0], ["Bi", "2d", "1/3", "2/3", 0.5]], "relaxed_in": "r²SCAN", "starting_structure": "a calculated one from the Open Quantum Materials Database"}, "ground_state": {"method": "r²SCAN", "program": "dft", "energy_above_hull_meV_per_atom": 88, "magnetic_order": "antiferromagnetic"}, "notes_on_the_results": {"notes": ["By Löwdin's projections, Bi's p orbital along the axis of Vzz holds 1.22 electrons, and the two across it 1.25 each on average. These counts move charge from anions to cations, so they compare only between sites with like neighbours, and to about 0.03 electron. In our tests an imbalance of under 0.2 electron followed the gradient poorly.", "At Hf, Zr and Mn, a coarser mesh of k-points may change the gradient by up to a quarter, or by 0.04 × 10²¹ V/m² where it is small.", "Where the asymmetry is near 1, Vzz's sign and axis say little.", "The remaining notes are on the crystal's structure and ground state.", "The crystal lies 88 meV per atom above another structure of this formula, one from OQMD in space group P-62m too but with its atoms arranged differently.", "In its magnetic order, a distortion shifts atoms by up to 0.01 Å, which is averaged out in the structure that is given."]}, "run_times": {"this_property": ["r²SCAN single point with electric field gradients, 2 runs (18 atoms, spin-polarised, 800 eV cutoff): 14 min (240 k-points) and 18 min (468 k-points) on 16 vCPUs (Intel Xeon).", "r²SCAN single point (18 atoms, 312 k-points, spin-polarised): 96 s on 16 vCPUs (AMD EPYC).", "Together these used 9.0 vCPU-hours."]}}